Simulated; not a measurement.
{"material": "amorphous Al₅₇Si₃₁Ge₁₂ oxide", "family": "silicate glasses and oxynitrides", "design": {"base": "Al", "second": "Si", "second_percent": 31, "third": "Ge", "third_percent": 12, "fourth": null, "fourth_percent": 0, "nitrogen": 0}, "nominal_atomic_percent": {"Al": 20.99, "Ge": 4.42, "O": 63.17, "Si": 11.42}, "method": "One cell of this glass, which learned potentials quenched from the melt and DFT then relaxed. One cell's values scatter about the glass's. Springs kept the hot anions from pairing. So fast a quench leaves more disorder than a real glass has, and the composition may really crystallise or unmix. VASP then calculated the cells in r²SCAN+rVV10 at one k-point, without spin. A cell counts as relaxed if no force is over 0.15 eV/Å. A learned potential proposes how the ions follow a strain or a field, and directions in which it slides are pinned. That can leave one cell's modulus a fifth too high. The moduli are Voigt's averages, an upper bound. Neighbours are counted within 1.32 times the cation's usual distance to its three nearest anions, and their means are over the cations. The mean bond length averages each kind of bond's median. The formation energy is from the elements' crystals and molecules, whose runs had their own cutoff and k-meshes, with no correction. The electrons' responses are plain r²SCAN's. The spectrum is of independent electrons on a finer mesh, with the empty bands raised by HSE06's shift. Tauc's line is fitted where α is 30,000 to 200,000 per cm, and no gap is given where it ends well below the cells' lowest transitions. The index is at 633 nm, from ε∞ in a finite field, with that spectrum's dispersion.", "check_against_measurements": {"summary": "Against measurements on dense films and bulk glasses of oxides and oxynitrides, this method's mean error, and its root-mean-square error in a change, were: density 1% low and 5% (45 cases); Young's modulus 18% low and 21% (29 cases); index 1% high and 3% (34 cases); dielectric constant κ 3% low and 37% (76 cases); Tauc gap 13% low and 23% (31 cases, and 1 with no value). Over amorphous materials of all sorts, they were 1% high and 2% for 50 bond lengths, and 1% high and 13% for 53 coordination numbers. No formation energy or thermal conductivity was compared.", "properties": {"density": {"bar": "met", "least_change_taken_as_resolved": "12%"}, "Young's modulus": {"bar": "missed, with an error in a change of 21% (23% among films), against a bar of 11% and 64% for predicting no change", "least_change_taken_as_resolved": "26%"}, "refractive index": {"bar": "missed, with an error in a change of 4.1% among films, against a bar of 3.5% and 19% for predicting no change", "least_change_taken_as_resolved": "7%"}, "dielectric constant κ": {"bar": "missed, with an error in a change of 37% (45% among films), against a bar of 15% and 90% for predicting no change", "least_change_taken_as_resolved": "57%"}, "Tauc gap": {"bar": "missed, with an error in a change of 23%, against a bar of 9% and 39% for predicting no change", "least_change_taken_as_resolved": "26%"}, "mean bond length": {"bar": "missed, with an error in a change of 2.7% among films, against a bar of 2% and 22% for predicting no change", "least_change_taken_as_resolved": "4%"}, "mean coordination number": {"bar": "missed, with an error in a change of 13% (15% among films), against a bar of 10% and 69% for predicting no change", "least_change_taken_as_resolved": "17%"}}}, "atoms_in_the_cell": {"Al": 22, "Ge": 4, "O": 65, "Si": 12}, "density_g_per_cm3": 2.917, "youngs_modulus_gpa": 103.553, "mean_coordination": 4.316, "mean_bond_length_angstrom": 1.753, "formation_energy_ev_per_atom": -2.916, "static_dielectric_constant": 6.053, "refractive_index": 1.601, "tauc_gap_ev": 4.969, "bulk_modulus_gpa": 63.213, "shear_modulus_gpa": 42.199, "electronic_dielectric_constant": 2.529, "hse06_gap_between_levels_at_gamma_ev": 4.962, "failures": [], "structure_from_the_learned_potential": {"cubic_cell_side_angstrom": 10.898, "positions_angstrom": {"Al": [[4.28, 3.85, 5.027], [9.239, 10.258, 9.843], [1.95, 4.353, 6.337], [1.267, 1.182, 5.511], [0.93, 8.762, 9.638], [4.825, 9.315, 3.14], [6.608, 1.98, 4.341], [4.706, 6.387, 8.749], [4.075, 1.113, 3.635], [8.076, 6.5, 1.42], [5.665, 2.823, 10.107], [5.468, 2.678, 1.976], [3.566, 6.823, 2.89], [7.604, 9.132, 1.46], [1.912, 5.132, 9.411], [9.173, 1.125, 4.593], [9.484, 7.705, 8.017], [0.958, 6.922, 4.708], [2.026, 7.461, 7.41], [10.317, 8.875, 1.533], [2.183, 3.02, 3.25], [0.067, 3.004, 7.886]], "Ge": [[3.573, 10.181, 6.245], [8.304, 3.292, 6.647], [5.092, 7.695, 5.806], [5.348, 7.956, 0.286]], "O": [[8.947, 9.205, 4.626], [8.939, 7.236, 6.447], [4.935, 2.203, 4.994], [8.809, 9.19, 8.635], [3.793, 2.654, 2.585], [0.568, 5.664, 10.321], [6.76, 5.99, 2.413], [7.369, 2.784, 9.979], [7.055, 7.674, 0.461], [9.454, 1.199, 9.914], [5.2, 5.217, 4.486], [3.888, 4.009, 6.764], [5.389, 6.681, 7.119], [9.302, 2.811, 0.991], [3.716, 5.369, 1.999], [5.887, 1.195, 2.936], [8.236, 2.588, 5.001], [8.894, 7.923, 2.066], [0.182, 10.382, 9.644], [1.24, 4.369, 7.989], [9.375, 2.206, 7.45], [4.359, 8.109, 1.758], [3.426, 8.382, 6.348], [4.746, 6.327, 10.662], [3.052, 4.348, 10.468], [6.421, 8.876, 5.694], [4.951, 2.309, 8.613], [2.129, 0.095, 6.534], [4.539, 10.342, 7.717], [5.405, 4.751, 8.847], [0.581, 8.549, 5.364], [3.852, 10.555, 10.367], [1.997, 7.097, 3.383], [0.427, 7.858, 8.178], [5.322, 1.539, 0.47], [0.482, 1.223, 0.786], [9.177, 6.396, 9.094], [4.291, 10.403, 4.622], [1.773, 6.189, 6.141], [2.575, 4.093, 4.61], [7.781, 5.485, 4.749], [10.368, 6.041, 4.529], [9.697, 1.318, 2.987], [7.529, 0.332, 4.842], [4.967, 8.348, 9.441], [10.609, 0.225, 5.203], [0.936, 1.971, 9.042], [0.661, 3.17, 2.496], [4.652, 7.731, 4.091], [6.015, 9.828, 0.64], [0.52, 8.363, 0.338], [6.59, 3.51, 3.2], [9.795, 3.818, 9.505], [6.563, 3.501, 6.807], [2.503, 8.987, 8.816], [4.041, 10.681, 2.162], [6.702, 9.351, 3.116], [0.035, 9.599, 2.979], [0.907, 2.744, 6.229], [5.402, 3.919, 0.635], [2.925, 6.401, 8.584], [8.961, 9.953, 0.659], [2.279, 1.403, 4.09], [9.358, 4.672, 6.591], [9.045, 5.407, 0.578]], "Si": [[5.184, 3.614, 7.717], [4.8, 0.039, 0.728], [10.556, 9.535, 4.524], [4.147, 4.973, 0.533], [9.138, 5.946, 5.544], [7.399, 9.599, 4.624], [6.623, 5.086, 3.708], [8.883, 2.727, 10.342], [0.269, 1.04, 10.1], [9.902, 5.436, 10.118], [10.499, 2.144, 1.872], [3.962, 9.63, 9.051]]}}, "structure_relaxed_by_dft": {"cubic_cell_side_angstrom": 10.878, "positions_angstrom": {"Al": [[4.269, 3.851, 5.011], [9.224, 10.245, 9.827], [1.947, 4.347, 6.322], [1.269, 1.178, 5.511], [0.932, 8.752, 9.602], [4.816, 9.302, 3.126], [6.588, 1.968, 4.344], [4.707, 6.357, 8.742], [4.061, 1.106, 3.619], [8.068, 6.495, 1.432], [5.638, 2.851, 10.078], [5.462, 2.677, 1.971], [3.526, 6.86, 2.846], [7.603, 9.125, 1.459], [1.912, 5.127, 9.4], [9.144, 1.102, 4.606], [9.463, 7.689, 8.01], [0.964, 6.907, 4.696], [2.032, 7.449, 7.395], [10.316, 8.864, 1.537], [2.171, 3.009, 3.24], [0.065, 3.015, 7.873]], "Ge": [[3.588, 10.154, 6.224], [8.281, 3.281, 6.645], [5.075, 7.614, 5.773], [5.351, 7.958, 0.271]], "O": [[8.942, 9.206, 4.605], [8.931, 7.228, 6.435], [4.908, 2.198, 4.982], [8.782, 9.167, 8.63], [3.779, 2.65, 2.571], [0.567, 5.651, 10.311], [6.749, 6.001, 2.429], [7.345, 2.793, 9.939], [7.059, 7.666, 0.467], [9.433, 1.199, 9.887], [5.208, 5.238, 4.54], [3.865, 3.998, 6.749], [5.383, 6.639, 7.119], [9.26, 2.789, 0.992], [3.728, 5.378, 2.021], [5.881, 1.197, 2.926], [8.215, 2.573, 5.001], [8.895, 7.915, 2.07], [0.189, 10.372, 9.608], [1.234, 4.378, 7.974], [9.365, 2.191, 7.432], [4.343, 8.117, 1.733], [3.429, 8.35, 6.336], [4.759, 6.318, 10.641], [3.046, 4.349, 10.47], [6.41, 8.802, 5.658], [4.921, 2.275, 8.596], [2.141, 0.092, 6.524], [4.568, 10.322, 7.688], [5.383, 4.701, 8.854], [0.591, 8.529, 5.364], [3.839, 10.535, 10.339], [1.959, 7.118, 3.345], [0.424, 7.831, 8.161], [5.311, 1.554, 0.462], [0.469, 1.216, 0.788], [9.143, 6.377, 9.08], [4.305, 10.385, 4.601], [1.79, 6.18, 6.122], [2.569, 4.088, 4.591], [7.781, 5.464, 4.756], [10.364, 6.011, 4.527], [9.656, 1.301, 2.993], [7.488, 0.32, 4.849], [4.96, 8.334, 9.409], [10.597, 0.225, 5.205], [0.946, 1.987, 9.029], [0.641, 3.16, 2.498], [4.611, 7.719, 4.06], [6.013, 9.821, 0.63], [0.507, 8.352, 0.316], [6.554, 3.516, 3.217], [9.779, 3.809, 9.488], [6.536, 3.488, 6.791], [2.504, 8.97, 8.772], [4.028, 10.672, 2.151], [6.693, 9.332, 3.098], [0.068, 9.59, 2.974], [0.909, 2.745, 6.217], [5.402, 3.925, 0.649], [2.927, 6.386, 8.574], [8.962, 9.949, 0.667], [2.272, 1.394, 4.081], [9.349, 4.655, 6.599], [9.024, 5.386, 0.59]], "Si": [[5.154, 3.581, 7.699], [4.791, 0.052, 0.715], [10.557, 9.522, 4.517], [4.149, 4.978, 0.55], [9.134, 5.927, 5.546], [7.383, 9.566, 4.614], [6.612, 5.091, 3.721], [8.853, 2.721, 10.318], [0.273, 1.046, 10.076], [9.879, 5.423, 10.107], [10.459, 2.128, 1.879], [3.965, 9.617, 9.016]]}}, "run_times": ["melt and quench on the learned potential PET-MAD-S 1.6 (with VASP's single points, to correct its pressure), 6 runs (98 to 103 atoms): 4,988 to 10,825 s each on 4 vCPUs (AMD EPYC).", "r²SCAN+rVV10 relaxation in VASP, 6 runs (98 to 103 atoms): 311 to 520 s each on 16 vCPUs (AMD EPYC).", "r²SCAN response to a field in VASP, 4 runs (98 to 103 atoms): 432 to 952 s each on 16 vCPUs (AMD EPYC, Intel Xeon).", "r²SCAN+rVV10 force constants in VASP, 4 runs (98 to 103 atoms): 639 to 1,505 s each on 16 vCPUs (AMD EPYC).", "r²SCAN+rVV10 elastic constants in VASP, 6 runs (98 to 103 atoms): 835 to 2,206 s each on 16 vCPUs (AMD EPYC).", "HSE06 levels in VASP, 4 runs (98 to 103 atoms): 96 to 212 s each on 16 vCPUs (AMD EPYC).", "r²SCAN optical spectrum in VASP, 4 runs (98 to 103 atoms): 315 to 493 s each on 16 vCPUs (AMD EPYC, Intel Xeon)."]}